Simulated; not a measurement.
{"formula": "Sr3Rh2", "space_group": "Cmmm", "property": "Bader charges", "method": {"name": "r²SCAN, with Bader's analysis of the density", "program": "our DFT code", "known_error": "In our tests on over 100 crystals, our DFT code's and VASP's mean charges of an element differed by 0.01 e in the median, and by about 0.3 e at most, in perchlorates, where our DFT code's match a calculation with all the electrons."}, "notes": ["A Bader charge is not an oxidation state: in a salt it's usually smaller, and in an alloy it also counts how the atoms share the space.", "Our own script averages the atoms' charges, and gives any maximum of the density on a bond between two like atoms of a non-metal or metalloid to those atoms.", "Electrons between the atoms, as in an electride, count as an atom's unless the density has a maximum there."], "caution": "Some of these results are doubtful; see the notes after them.", "values": {"mean_charges_e": {"Sr": null, "Rh": -1.37}, "mean_basin_volumes_Å3": {"Sr": 28.3, "Rh": 34.5}, "electrons_outside_the_atoms_per_formula_unit": null}, "structure": {"cell": {"a": 4.528, "b": 15.235, "c": 4.704}, "sites": [["Sr", "2a", 0, 0, 0], ["Sr", "4j", 0, 0.3442, 0.5], ["Rh", "4i", 0, 0.2191, 0]], "relaxed_in": "r²SCAN", "starting_structure": "a calculated one from the Alexandria database"}, "ground_state": {"method": "r²SCAN", "program": "our DFT code", "energy_above_hull_meV_per_atom": 32, "magnetic_order": "ferromagnetic"}, "notes_on_the_results": {"notes": ["The density has maxima away from the nuclei, whose 0.35 electrons per formula unit belong to no atom.", "Some are so faint that a small change of the density could remove them. Sr has +1.03 e with them and about +0.91 without, so its charge is not settled.", "The basins leave out 5% of the cell, where the density is under 0.001 electrons per bohr³ or belongs to no atom.", "The remaining notes are on the crystal's structure and ground state.", "DFT often gives a metal weak moments that the real one lacks, so this one's may not be real."]}, "run_times": {"this_property": ["Our DFT code, r²SCAN single point with Bader charges (5 atoms, 576 k-points, spin-polarised): 1.7 min on 4 vCPUs (AMD EPYC)."]}}